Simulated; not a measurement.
{"formula": "ZrPdCuGa", "space_group": "F-43m", "property": "relaxed structure and formation energy", "method": {"name": "r²SCAN", "program": "dft", "known_error": "On alloys and other crystals with few anions or none in our tests, it missed measured formation enthalpies by 0.05 eV per atom and volumes by 1.5% on average. Its competing phases and elements may have used any of our builds. Put on one zero, their energies agreed within 0.13 meV per atom in nine of ten, but about one magnetic run in fifty ended in another state."}, "notes": ["A learned potential took the relaxation's first steps, and DFT finished it. No distortion of lower symmetry was looked for, except any that an order of spins or orbitals brings, so the crystal may be unstable against one.", "The hull is built from a list of measured and predicted phases of these elements, in the same method. Most of those were relaxed by a learned potential and then loosely by DFT, which in a few left the potential's cell as it was.", "In our tests the cohesive energies of 22 transition metals missed by 0.4 eV per atom on average, and a compound carries its elements' errors in proportion.", "The states at the Fermi level are averaged over about 0.1 eV.", "Our list of phases has no other structure of this formula, so none was compared."], "values": {"formation_energy_eV_per_atom": -0.549, "energy_above_hull_meV_per_atom": 66, "cohesive_energy_eV_per_atom": 4.68, "band_gap_eV": 0.0, "states_at_fermi_level_per_eV_per_atom": 0.34, "unenhanced_sommerfeld_coefficient_mJ_per_K2_per_mol_of_atoms": 0.8, "density_g_per_cm3": 8.76, "volume_Å3_per_atom": 15.69, "magnetic_order": "none", "dimensions_of_bonding": 3, "is_polar": false, "nearest_neighbours_Å": {"Pd–Ga": 2.73, "Zr–Cu": 2.73, "Zr–Pd": 2.73}, "neighbours": {"Zr": "4 Cu at 2.73 Å, 4 Pd at 2.73 Å and 6 Ga at 3.15 Å", "Pd": "4 Zr at 2.73 Å, 4 Ga at 2.73 Å and 6 Cu at 3.15 Å", "Cu": "4 Zr at 2.73 Å, 4 Ga at 2.73 Å and 6 Pd at 3.15 Å", "Ga": "4 Pd at 2.73 Å, 4 Cu at 2.73 Å and 6 Zr at 3.15 Å"}, "lowest_mixture_of_other_formulas": [{"formula": "ZrPdGa", "space_group": "P2_1/m", "share_of_atoms": 0.487, "formation_energy_eV_per_atom": -0.814, "structure_is_by_analogy": true}, {"formula": "ZrPdCu4", "space_group": "F-43m", "share_of_atoms": 0.3, "formation_energy_eV_per_atom": -0.342, "structure_is_from": "OQMD"}, {"formula": "Zr3Cu4Ga4", "space_group": "Immm", "share_of_atoms": 0.138, "formation_energy_eV_per_atom": -0.483, "structure_is_from": "Alexandria"}, {"formula": "PdGa", "space_group": "P2_13", "share_of_atoms": 0.075, "formation_energy_eV_per_atom": -0.656, "structure_is_from": "the Materials Project"}], "energy_above_that_mixture_meV_per_atom": 66}, "structure": {"cell": {"a": 6.308}, "sites": [["Zr", "4a", 0, 0, 0], ["Pd", "4c", 0.25, 0.25, 0.25], ["Cu", "4d", 0.75, 0.75, 0.75], ["Ga", "4b", 0.5, 0.5, 0.5]], "relaxed_in": "r²SCAN", "before_relaxation": {"source": "a calculated one from the Alexandria database", "space_group": "F-43m", "cell": {"a": 6.371}, "sites": [["Zr", "4a", 0, 0, 0], ["Pd", "4c", 0.25, 0.25, 0.25], ["Cu", "4d", 0.75, 0.75, 0.75], ["Ga", "4b", 0.5, 0.5, 0.5]]}}, "notes_on_the_results": {"notes": ["The formation energy is relative to ω-Zr (lower in r²SCAN than its usual form), fcc Pd (ferromagnetic in r²SCAN, unlike the real metal; the moments lower that metal by about 10 meV per Pd atom), fcc Cu and α-Ga.", "No lower state came from starting with parallel spins."]}, "run_times": {"relaxation_and_ground_state": ["The learned potential PET-MAD, first guess at the structure, which DFT may not use (4 atoms): 11 s on 4 vCPUs (AMD EPYC).", "r²SCAN single point, 4 runs (4 atoms): from 5 s (8×8×8 k-mesh, light settings) to 7 s (8×8×8 k-mesh, spin-polarised, light settings) on 4 vCPUs (AMD EPYC), summing to 25 s.", "r²SCAN relaxation, 2 runs (4 atoms, 4 steps): 8 s (9×9×9 k-mesh) and 17 s (15×15×15 k-mesh) on 4 vCPUs (AMD EPYC).", "r²SCAN single point with band energies (4 atoms, 9×9×9 k-mesh, bands at 132 k-points): 11 s on 4 vCPUs (AMD EPYC).", "Together these used 4.8 vCPU-minutes."]}}